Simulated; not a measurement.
{"formula": "Sr2MnPd3Sb4", "space_group": "P-4m2", "property": "electric field gradients and quadrupole couplings", "method": {"name": "r²SCAN", "program": "our DFT code", "known_error": "In our tests on 74 crystals, none a known magnet or with a U, 83 quadrupole couplings lay typically 10% from the measured ones, but small ones can be far off, and in four salts with nearly degenerate d orbitals Fe's Mössbauer splittings were mostly 1.6 to 3 times too large."}, "notes": ["The gradients are for atoms at rest. Vzz is the tensor's principal value of largest size. A coupling is the size of eQVzz/h, for the isotope's tabulated quadrupole moment Q (Stone, IAEA, INDC(NDS)-0833, 2021). A site's number counts its element's sites in the structure's order.", "Spin–orbit coupling is left out, which can move the gradients at and beside Sb. In our tests it moved some heavy elements' by next to nothing, and Bi's in Bi₂Se₃ by over half.", "The gradients are those of the magnetic state, whose order, uneven filling of the orbitals or slight distortion can give a site a gradient or an asymmetry that the structure's symmetry forbids. Where it makes a site's atoms differ, the largest is given. An NQR line leaves out the hyperfine field of that order, which would split it.", "The remaining notes are on the crystal's structure and ground state.", "r²SCAN can give a metal moments that are too large, or that the real one lacks, and can choose the wrong order."], "caution": "Some of these results are doubtful; see the notes after them.", "structure": {"cell": {"a": 4.619, "c": 11.14}, "sites": [["Sr", "2g", 0, 0.5, 0.2496], ["Mn", "1a", 0, 0, 0], ["Pd", "1b", 0.5, 0.5, 0], ["Pd", "2g", 0, 0.5, 0.6265], ["Sb", "1c", 0.5, 0.5, 0.5], ["Sb", "1d", 0, 0, 0.5], ["Sb", "2g", 0, 0.5, 0.8669]], "relaxed_in": "r²SCAN", "starting_structure": "a calculated one from the Alexandria database"}, "values": {"sites": {"Sr": {"Vzz_1e21_V_per_m2": 1.66, "asymmetry": 0.17, "isotope": "87Sr", "quadrupole_coupling_size_MHz": 12.2, "highest_NQR_line_MHz": 2.03}, "Mn": {"Vzz_1e21_V_per_m2": 0.42, "asymmetry": 0.0, "isotope": "55Mn", "quadrupole_coupling_size_MHz": 3.37, "highest_NQR_line_MHz": 1.01}, "Pd1": {"Vzz_1e21_V_per_m2": 0.39, "asymmetry": 0.0, "isotope": "105Pd", "quadrupole_coupling_size_MHz": 6.23, "highest_NQR_line_MHz": 1.87}, "Pd2": {"Vzz_1e21_V_per_m2": -3.69, "asymmetry": 0.08, "isotope": "105Pd", "quadrupole_coupling_size_MHz": 59.0, "highest_NQR_line_MHz": 17.7}, "Sb1": {"Vzz_1e21_V_per_m2": -21.9, "asymmetry": 0.0, "Vzz_axis": "along c", "isotope": "121Sb", "quadrupole_coupling_size_MHz": 288, "highest_NQR_line_MHz": 86.4}, "Sb2": {"Vzz_1e21_V_per_m2": -22.6, "asymmetry": 0.0, "Vzz_axis": "along c", "isotope": "121Sb", "quadrupole_coupling_size_MHz": 297, "highest_NQR_line_MHz": 89.2}, "Sb3": {"Vzz_1e21_V_per_m2": -6.31, "asymmetry": 0.34, "Vzz_axis": "at right angles to c", "isotope": "121Sb", "quadrupole_coupling_size_MHz": 82.9, "highest_NQR_line_MHz": 24.3}}}, "ground_state": {"method": "r²SCAN", "program": "our DFT code", "energy_above_hull_meV_per_atom": 4, "magnetic_order": "antiferromagnetic", "kind_of_order_is_decided_in_this_method": false}, "notes_on_the_results": {"notes": ["By Löwdin's projections, Sb1's p orbital along the axis of Vzz holds 1.30 electrons, and the two across it 1.04 each on average; Sb2's p orbital along the axis of Vzz holds 1.30 electrons, and the two across it 1.04 each on average; Sb3's p orbital along the axis of Vzz holds 1.35 electrons, and the two across it 1.27 each on average. These counts move charge from anions to cations, so they compare only between sites with like neighbours, and to about 0.03 electron. In our tests such counts followed large changes of a gradient, but not always those of about 10%.", "The gradient at Pd1 and Pd2 is what is left of large parts that cancel. In our repeats of gradients over 0.3 × 10²¹ V/m² that passed our other checks, our DFT code's and VASP's sizes differed by over a quarter at 3 of 36 sites of Pd and 12 of 55 of Pt.", "At Sr, Mn, Pd1 and Pd2, a coarser mesh of k-points may change the gradient by up to a quarter, or by 0.04 × 10²¹ V/m² where it is small.", "The remaining notes are on the crystal's structure and ground state.", "The magnetic order is undecided, since the lowest states are too close to rank with confidence."]}, "run_times": {"this_property": ["Our DFT code, r²SCAN single point with electric field gradients, 2 runs (20 atoms, spin-polarised): 69 s (256 k-points) and 2.2 min (392 k-points) on 16 vCPUs (AMD EPYC).", "Our DFT code, r²SCAN single point (20 atoms, 256 k-points, spin-polarised): 94 s on 16 vCPUs (AMD EPYC).", "Together these used 79 vCPU-minutes."]}}